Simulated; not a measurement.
{"formula": "MgAl6O10", "space_group": "Cm", "property": "band gap", "method": {"name": "HSE06, without phonons or spin–orbit coupling, but for the values that name the coupling", "program": "dft", "known_error": "In our tests on 150 semiconductors to which it gave 1 to 4 eV, HSE06 missed the measured gap by 0.3 eV on average, and was up to about 1 eV too narrow in ionic ones."}, "notes": ["Whether the gap is direct is left open, since the calculated cell is nearly 5 copies of a smaller one, whose bands it folds together."], "caution": "The crystal's structure or ground state is in some doubt; see the notes after the results.", "values": {"band_gap_eV": 3.84, "gap_type": null, "least_direct_gap_eV": null, "band_gap_with_spin_orbit_eV": 3.84}, "structure": {"cell": {"a": 9.771, "b": 5.671, "c": 23.144, "beta": 98.2}, "sites": [["Mg", "2a", 0.002, 0, -0.0005], ["Mg", "2a", 0.0589, 0, 0.1564], ["Mg", "2a", 0.2465, 0, 0.7381], ["Mg", "2a", 0.6519, 0, 0.9483], ["Al", "2a", 0.1119, 0, 0.3705], ["Al", "2a", 0.1279, 0, 0.8706], ["Al", "2a", 0.1983, 0, 0.5992], ["Al", "2a", 0.327, 0, 0.9741], ["Al", "2a", 0.3267, 0, 0.4762], ["Al", "2a", 0.3969, 0, 0.2016], ["Al", "2a", 0.4546, 0, 0.3493], ["Al", "2a", 0.5302, 0, 0.0753], ["Al", "2a", 0.5982, 0, 0.7932], ["Al", "2a", 0.7201, 0, 0.6651], ["Al", "2a", 0.7368, 0, 0.1772], ["Al", "2a", 0.792, 0, 0.3972], ["Al", "2a", 0.8458, 0, 0.5413], ["Al", "2a", 0.922, 0, 0.7653], ["Al", "4b", 0.0717, 0.2561, 0.4767], ["Al", "4b", 0.176, 0.2486, 0.2755], ["Al", "4b", 0.2774, 0.2524, 0.0753], ["Al", "4b", 0.3735, 0.2454, 0.8706], ["Al", "4b", 0.4713, 0.2489, 0.6652], ["O", "2a", 0.0511, 0, 0.7164], ["O", "2a", 0.0917, 0, 0.2377], ["O", "2a", 0.1705, 0, 0.5205], ["O", "2a", 0.1967, 0, 0.025], ["O", "2a", 0.2706, 0, 0.3276], ["O", "2a", 0.2765, 0, 0.8258], ["O", "2a", 0.3768, 0, 0.1197], ["O", "2a", 0.375, 0, 0.6289], ["O", "2a", 0.4572, 0, 0.917], ["O", "2a", 0.4744, 0, 0.43], ["O", "2a", 0.5716, 0, 0.7161], ["O", "2a", 0.5837, 0, 0.2246], ["O", "2a", 0.6683, 0, 0.5169], ["O", "2a", 0.6812, 0, 0.0302], ["O", "2a", 0.7631, 0, 0.3213], ["O", "2a", 0.7832, 0, 0.8205], ["O", "2a", 0.8628, 0, 0.1202], ["O", "2a", 0.8729, 0, 0.6212], ["O", "2a", 0.9713, 0, 0.9097], ["O", "2a", 0.9821, 0, 0.4258], ["O", "4b", 0.0199, 0.2365, 0.8204], ["O", "4b", 0.0418, 0.2526, 0.3294], ["O", "4b", 0.1255, 0.2498, 0.6287], ["O", "4b", 0.1338, 0.2749, 0.1193], ["O", "4b", 0.2174, 0.23, 0.4275], ["O", "4b", 0.2326, 0.2238, 0.9171], ["O", "4b", 0.3094, 0.2512, 0.2208], ["O", "4b", 0.3323, 0.2821, 0.7165], ["O", "4b", 0.4183, 0.2208, 0.0248], ["O", "4b", 0.4215, 0.2467, 0.5168]], "relaxed_in": "r²SCAN", "starting_structure": "a calculated one from the Materials Project"}, "ground_state": {"method": "r²SCAN", "program": "dft", "energy_above_hull_meV_per_atom": 49, "band_gap_eV": 2.8, "magnetic_order": "none"}, "notes_on_the_results": {"notes": ["Spin–orbit coupling doesn't change the gap in r²SCAN on this structure, and so is taken not to change HSE06's.", "The remaining notes are on the crystal's structure and ground state.", "Another structure of this formula, one from the Materials Project in space group Cm too but with its atoms arranged differently, lies 11 meV per atom below the crystal."]}, "run_times": {"this_property": ["HSE06 single point with band energies (68 atoms, 16 k-points, bands at 2 k-points): 54 s on 32 vCPUs (AMD EPYC).", "r²SCAN+SOC single point with band energies (68 atoms, 16 k-points, with a search for the band edges over many further k-points): 4.2 min on 16 vCPUs (AMD EPYC).", "Together these used 97 vCPU-minutes.", "Of these, the runs added for a study of the band edges with spin–orbit coupling (methods run: r²SCAN+SOC) used 68 vCPU-minutes.", "A calculation may also rest on runs that weren't added for it."]}}